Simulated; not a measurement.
{"formula": "MgMn2(PO4)2", "space_group": "C2/c", "property": "refractive index and optical absorption", "method": {"name": "r²SCAN+U by independent particles, moved to HSE06's gap, without excitons, local fields, phonons or spin–orbit coupling", "program": "dft", "known_error": "We have no test on magnets, and in our tests on 54 other crystals with direct gaps over 1.2 eV, it missed the refractive index measured below the gap by 3% on average."}, "notes": ["In a magnet one shift for all transitions is crude, and those within an ion's own shell, which colour many such crystals, are missing.", "The onsets share the error of HSE06's gap. We have no test on such salts of divalent manganese, and in our tests on ten ionic halides without moments, to which it gave 4 to 6 eV, HSE06 was 1.1 to 2.6 eV narrower than the measured band gap.", "The remaining notes are on the crystal's structure and ground state.", "In our tests on oxides of divalent Mn or Ni, the gap in r²SCAN with a U was mostly too narrow, by up to 1.8 eV.", "r²SCAN+U can choose the wrong magnetic order, or give one to a crystal that really has none."], "structure": {"cell": {"a": 15.958, "b": 4.908, "c": 17.162, "beta": 115.89}, "sites": [["Mg", "8f", 0.2381, 0.0783, 0.165], ["Mn", "4a", 0, 0, 0], ["Mn", "4e", 0, 0.6857, 0.25], ["Mn", "8f", 0.1328, 0.433, 0.9618], ["P", "8f", 0.1016, 0.469, 0.6331], ["P", "8f", 0.1579, 0.0517, 0.3789], ["O", "8f", 0.0123, 0.4733, 0.6466], ["O", "8f", 0.0793, 0.3486, 0.0528], ["O", "8f", 0.1082, 0.054, 0.7866], ["O", "8f", 0.1025, -0.0101, 0.9329], ["O", "8f", 0.1224, 0.1783, 0.6121], ["O", "8f", 0.187, 0.4151, 0.211], ["O", "8f", 0.1821, 0.358, 0.3817], ["O", "8f", 0.2472, 0.1245, 0.9215]], "relaxed_in": "r²SCAN+U (U = 1.7 eV on Mn)", "starting_structure": "a calculated one from the Materials Project"}, "values": {"refractive_index_at_long_wavelengths": 1.68, "electronic_permittivity": 2.82, "refractive_index_at_589_nm": 1.69, "birefringence_at_long_wavelengths": 0.003, "birefringence_at_589_nm": 0.003, "abbe_number": 63, "onset_of_direct_absorption_at_1_per_μm_eV": 5.79, "onset_above_band_gap_eV": 1.04, "onset_of_direct_absorption_at_10_per_μm_eV": 7.2, "direct_absorption_at_589_nm_per_μm": 0, "efficiency_of_an_ideal_solar_cell_0.5_μm_thick_by_direct_absorption_percent": 0.0}, "ground_state": {"method": "r²SCAN+U", "program": "dft", "energy_above_hull_meV_per_atom": 36, "magnetic_order": "antiferromagnetic"}, "notes_on_the_results": {"notes": ["Every transition is moved up by 1.01 eV, which makes the least direct gap 4.77 eV, as in HSE06. The band gap in HSE06 is 4.75 eV, and without phonons nothing is absorbed between the two.", "The transition across r²SCAN+U's least direct gap is weak: its Kane energy 2|p|²/m is 0.03 eV, as a mean over polarisations. The first transition at that point whose mean Kane energy is 1 eV or more lies 2.48 eV higher.", "Direct absorption that is under 1 per μm, but can still matter in a thick piece, begins at the least direct gap of 4.77 eV.", "Some polarisation reaches 1 per μm at 5.75 eV, and at 5.87 eV all of them do, a spread of 0.11 eV. The first polarisation lies nearly perpendicular to the bc plane and the last at 8° from b, 85° apart."]}, "run_times": {"this_property": ["HSE06 single point (104 atoms, 4 k-points, spin-polarised): 97 s on 32 vCPUs (Intel Xeon).", "r²SCAN+U single point with independent-particle optics (104 atoms, 50 k-points, 746 bands, k·p interpolation between the k-points, spin-polarised): 18 min on 32 vCPUs (Intel Xeon).", "r²SCAN+U single point with independent-particle optics (104 atoms, 50 k-points, 1 k-point for the optics, 245 empty bands, spin-polarised): 7.9 min on 32 vCPUs (Intel Xeon).", "Together these used 15 vCPU-hours."]}}